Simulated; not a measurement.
{"formula": "TlPuSe4", "space_group": "P4/nbm", "property": "band gap", "method": {"name": "HSE06, without phonons or spin–orbit coupling", "program": "dft", "known_error": "We have no test on such magnets, and in our tests on four magnetic dioxides of actinides HSE06 missed the measured gap by 0.3 eV on average."}, "notes": ["Whether the gap is direct is judged in the zone of the magnetic cell, which is twice as large as the crystal's primitive cell and folds its bands.", "Spin–orbit coupling, which is left out, may narrow this gap.", "In our tests on 202 insulators with thallium, it took 0.15 eV off the gap in the median, and up to 1.0.", "HSE06 with spin–orbit coupling isn't set up here for magnets.", "The remaining notes are on the crystal's structure and ground state.", "A partly filled 5f shell has several states in r²SCAN, and a calculation can end in one that is up to 0.1 eV per atom above the lowest, with another gap and another ranking of the magnetic orders.", "r²SCAN puts the filled 5f levels of plutonium too high and the empty ones too low, so the real gap may be much wider than r²SCAN's.", "The ground state's band edges weren't searched for again with spin–orbit coupling, so its gap with that may be too wide. The ground state's two gaps alone don't show whether spin–orbit coupling has inverted the bands.", "r²SCAN+rVV10 can choose the wrong magnetic order, or give one to a crystal that really has none."], "caution": "Some of these results are doubtful; see the notes after them.", "structure": {"origin_choice": 2, "cell": {"a": 6.286, "c": 8.224}, "sites": [["Tl", "2a", 0.25, 0.25, 0], ["Pu", "2b", 0.25, 0.25, 0.5], ["Se", "8m", 0.1151, 0.8849, 0.2882]], "relaxed_in": "r²SCAN+rVV10", "starting_structure": "a calculated one from the Alexandria database"}, "values": {"band_gap_eV": 1.56, "gap_type": "indirect", "least_direct_gap_eV": 1.74, "band_gap_with_spin_orbit_eV": null}, "ground_state": {"method": "r²SCAN+rVV10", "program": "dft", "energy_above_hull_meV_per_atom": 21, "band_gap_eV": 0.27, "band_gap_with_spin_orbit_eV": 0.1, "magnetic_order": "antiferromagnetic", "kind_of_order_is_decided_in_this_method": false}, "notes_on_the_results": {"notes": ["HSE06's state is the lower of two that were found with the d or f orbitals filled differently, by 12 meV per atom.", "The remaining notes are on the crystal's structure and ground state.", "The ground state's moments on plutonium are the spins alone, without the orbital moments that spin–orbit coupling brings. The real moments on plutonium, and their order, may be quite different, or they may vanish.", "The magnetic order is undecided, since the states that were compared may fill their orbitals differently."]}, "run_times": {"this_property": ["HSE06 single point with band energies, with its SCF unconverged (24 atoms, 16 k-points, bands at 6 k-points, spin-polarised): 1.9 min on 32 vCPUs (AMD EPYC).", "HSE06 single point with band energies, 2 runs (24 atoms, 16 k-points, bands at 6 k-points, spin-polarised): 18 to 21 min each on 32 vCPUs.", "PBEsol+U single point, 2 runs (24 atoms, 9 k-points, spin-polarised): 30 to 44 s each on 4 vCPUs.", "PBEsol+U single point (24 atoms, 9 k-points, spin-polarised): 60 s on 16 vCPUs (Intel Xeon).", "PBEsol+U search for the lowest filling of the orbitals (24 atoms, 9 k-points, spin-polarised, light settings): 8.7 min on 16 vCPUs (Intel Xeon).", "Together these used 25 vCPU-hours."]}}